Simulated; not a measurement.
{"formula": "Tb4MgIr", "space_group": "F-43m", "property": "electron–phonon coupling and superconductivity", "method": {"name": "Harmonic phonons and their coupling to the electrons by linear response in r²SCAN, without spin–orbit coupling, and then the isotropic Eliashberg equations, with an assumed μ* of 0.13, the conventional value (arXiv:cond-mat/9604124), which we take at the phonons' root mean square energy", "program": "our DFT code", "known_error": "In our tests on 39 superconductors it gave 0.3 to 5.5 times the measured transition temperature, and typically 1.3 times, on 20 its λ was typically 1.5 times the value inferred from experiment, and a few metals that hardly superconduct, or don't, got transitions of up to 12 K, but no crystal in those tests has 4f moments."}, "notes": ["The mesh of phonons stands for a supercell 14 Å wide. The electrons' smearing of 0.4 eV, with which the phonons were calculated, can hide a weak charge-density wave. For the sums over the Fermi surface, the phonons and their coupling were interpolated onto a much denser mesh.", "The 4f moments of Tb, which would break the pairs and could remove any transition, are left out. Spin–orbit coupling is left out, which may matter with Ir.", "Our own script gets the gap at 0 K, which is Δ and not 2Δ, from the isotropic transition by Mitrović's fit, the coherence length from that gap, and the penetration depth from λ and the plasma energy, as means over directions for a crystal without defects.", "The remaining notes are on the crystal's structure and ground state.", "Tb is calculated as trivalent, with its 4f electrons held in the core, so their moment and levels are left out. Its PAW file is pslibrary's, regenerated with an added f projector that was set by agreement with VASP.", "The ground state's values with spin–orbit coupling are our DFT code's without it, plus the changes that VASP finds in r²SCAN, since our DFT code can't add it with our PAW files that hold 4f electrons in the core."], "caution": "Some of these results are doubtful; see the notes after them.", "values": {"electron_phonon_coupling_lambda": 0.51, "lambda_by_the_element_that_moves": {"Tb": 0.37, "Mg": 0.03, "Ir": 0.12}, "three_lowest_branches_share_of_lambda_percent": 14, "most_strongly_coupled_share_of_the_zone_that_gives_half_of_lambda_percent": 48, "superconducting_temperature_without_4f_moments_K": 0.66, "superconducting_temperature_at_other_mu_star_without_4f_moments_K": {"0.10": 1.1, "0.16": 0.35}, "superconducting_temperature_anisotropic_without_4f_moments_K": 0.71, "superconducting_temperature_by_mcmillans_formula_without_4f_moments_K": 0.77, "superconducting_temperature_by_allen_and_dynes_formula_without_4f_moments_K": 0.78, "superconducting_gap_without_4f_moments_meV": 0.1, "london_penetration_depth_without_4f_moments_nm": 140, "coherence_length_without_4f_moments_nm": 270, "sommerfeld_coefficient_with_phonon_enhancement_mJ_per_K2_per_mol_of_formula_units": 17, "states_of_both_spins_at_fermi_level_per_eV_per_atom": 0.79, "plasma_energy_eV": 1.7, "root_mean_square_fermi_speed_1e6_m_per_s": 0.19, "coupling_weighted_logarithmic_mean_phonon_energy_meV": 7.8, "coupling_weighted_root_mean_square_phonon_energy_meV": 10, "lambda_times_mean_square_phonon_energy_meV2": 56, "phonon_energy_below_which_half_of_lambda_lies_meV": 7.7, "highest_phonon_energy_meV": 34}, "structure": {"cell": {"a": 13.739}, "sites": [["Tb", "16e", 0.0959, 0.0959, 0.0959], ["Tb", "24f", 0.3124, 0, 0], ["Tb", "24g", 0.5621, 0.25, 0.25], ["Mg", "16e", 0.329, 0.329, 0.329], ["Ir", "16e", 0.8911, 0.8911, 0.8911]], "relaxed_in": "r²SCAN", "starting_structure": "a calculated one from the Materials Project"}, "ground_state": {"method": "r²SCAN", "program": "our DFT code", "energy_above_hull_meV_per_atom": 0, "magnetic_order_without_4f_moments": "none"}, "notes_on_the_results": {"notes": ["The anisotropic transition temperature is from equations that let the gap vary over the Fermi surface, and follow the density of states away from the Fermi level. At a quarter of that temperature, the middle 90% of the states at the Fermi level have gaps of 0.091 to 0.119 meV, a spread of 26% of their mean. With a transition under 1 K, that spread is unsure, and isn't among the values.", "With an eighth of the points on the mesh for the Fermi surface, λ comes out 19% higher, and the transition 0.7 K higher. That is usually mostly the coarser mesh's own error, and no error bar. The full mesh's density of states is within 3% of the converged one. The phonons' own mesh wasn't refined. At q = (0.5, 0.5, 0.5) in the reciprocal axes of the cell that is given, where a distortion would double the primitive cell, the phonons are merely interpolated, so an instability there could be missed."]}, "run_times": {"this_property": ["Our DFT code, r²SCAN single point, 2 runs (24 atoms): 26 s (16 k-points) and 85 s (5×5×5 k-mesh) on 4 vCPUs.", "Our DFT code, r²SCAN relaxation (24 atoms, 4×4×4 k-mesh, 2 steps): 14 s on 16 vCPUs (Intel Xeon).", "Our DFT code, r²SCAN DFPT electron–phonon coupling with its ground state, Boltzmann resistivity and Eliashberg equations (24 atoms, 32 k-points, 4-point q-mesh, 864-point fine k- and q-mesh): 6.0 h on 60 vCPUs (Intel Xeon).", "Together these used 359 vCPU-hours."]}}